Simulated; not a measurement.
{"material": "amorphous La₀.₆Mg₀.₄O₀.₇₉N₀.₃₄ on GaN", "family": "amorphous insulators on GaN and silicon carbide", "design": {"channel": "GaN", "host": "La", "guest": "Mg", "share": 0.4, "nitrogen": 0.3}, "what": "one periodic stack of amorphous La₀.₆Mg₀.₄O₀.₇₉N₀.₃₄ and GaN(0001), with two interfaces", "formula": "Ga120La33Mg22H18N141O49", "method": "Quenched from the melt with the learned potential PET-MAD, and partly relaxed in r²SCAN with the channel's inner planes held. The barriers use this stack's line-up, HSE06 edges for the channel, and dielectric-dependent PBE0 edges for the vibrating glass. The channel is two mirrored halves, whose backs are capped with hydrogen and face each other across a gap.", "check_against_measurements": {"summary": "Barriers for holes were compared with 18 photoemission values from three groups, mostly of simple oxides on GaN. A change of insulator within one group's values was 0.63 eV off, against 1.03 eV for predicting no change, but among the metal oxides alone it was hardly better than predicting no change. Barriers for electrons failed the same check (1.6 eV off, no better than no change), and oxynitrides, the interface's own dipole and the other properties are unchecked.", "properties": {"barrier for holes": {"bar": "missed, with an error in a change of 0.63 eV, where 0.5 was allowed and predicting no change gives 1.03", "least_change_taken_as_resolved": "0.65 eV"}}, "failed": {"barrier for electrons": "an error in a change of 1.63 eV, against a bar of 0.50 and 1.60 for predicting no change"}}, "known_limit": "Against 12 measured cases on GaN and SiC, ten of this method's conduction edges were within about 0.8 eV, as often high as low. MgO's was about 3 eV too low, and that of an oxide of Al and Ti 1.5 eV too high. So a change in the barrier for electrons between insulators was no better than predicting none.", "caveats": ["By our own rule, a cell is partly crystallised if its cations' strongest Bragg peak is over half a perfect crystal's. Glassy ones have 0.15 to 0.4 of it, and some lie between.", "The hybrid's gaps of these glasses can miss those of real films by about 2 eV either way. Silica's is 9.9 eV against a measured 8.9 (Afanas'ev and Stesmans, 2000), and MgO's barriers on GaN are 2.3 eV for holes and 0.1 for electrons, against a measured 1.2 and 2.8 (Supardan and colleagues, 2019)."], "against_photoemission": "This very pair wasn't compared. In the check's La₂O₃ on GaN, the barrier for holes is 0.97 eV below one group's measured value. Nitrogen moves the valence edge, and this design may miss by another amount.", "quench_ps": 13.8, "partly_crystallised": false, "strongest_bragg_peak_of_the_cations": 0.192, "barriers_ev": {"electrons": 0.864, "holes": -1.031}, "r2scan_gap_at_one_k_point_ev": 0.995, "largest_force_left_ev_angstrom": 0.114, "structure_from_learned_potential": {"lattice_angstrom": [[9.567, 5.524, 0.0], [-9.567, 5.524, 0.0], [0.0, 0.0, 50.579]], "sites_fractional": [["Ga", 0.0045, 0.5032, 0.5586], ["Ga", 0.1588, 0.8498, 0.5559], ["Ga", 0.0158, 0.9939, 0.5545], ["Ga", 0.1588, 0.3211, 0.555], ["Ga", 0.332, 0.6691, 0.5573], ["Ga", 0.3386, 0.1726, 0.5546], ["Ga", 0.4953, 0.5027, 0.5538], ["Ga", 0.6692, 0.8385, 0.5575], ["Ga", 0.4956, 0.994, 0.5556], ["Ga", 0.6661, 0.3364, 0.5594], ["Ga", 0.829, 0.6597, 0.5443], ["Ga", 0.8336, 0.1668, 0.5481], ["N", 0.1657, 0.676, 0.5454], ["N", 0.334, 0.0035, 0.5418], ["N", 0.1697, 0.1649, 0.541], ["N", 0.3229, 0.4971, 0.5431], ["N", 0.5006, 0.8292, 0.5425], ["N", 0.5055, 0.3401, 0.5422], ["N", 0.6651, 0.6696, 0.5418], ["N", 0.8429, 0.0015, 0.5432], ["N", 0.6652, 0.1674, 0.5428], ["N", 0.835, 0.4941, 0.5432], ["N", 0.9925, 0.8264, 0.5377], ["N", 0.0003, 0.3372, 0.5424], ["Ga", 0.167, 0.6688, 0.505], ["Ga", 0.3334, 0.0005, 0.5035], ["Ga", 0.1677, 0.1668, 0.5029], ["Ga", 0.3314, 0.5001, 0.504], ["Ga", 0.4995, 0.8325, 0.504], ["Ga", 0.5008, 0.3339, 0.5038], ["Ga", 0.6637, 0.6674, 0.5024], ["Ga", 0.8344, 0.9978, 0.5033], ["Ga", 0.664, 0.1665, 0.5034], ["Ga", 0.8335, 0.495, 0.5031], ["Ga", 0.0018, 0.8347, 0.5005], ["Ga", 0.0022, 0.3358, 0.503], ["N", 0.0, 0.5, 0.4907], ["N", 0.1667, 0.8333, 0.4907], ["N", 0.0, 0.0, 0.4907], ["N", 0.1667, 0.3333, 0.4907], ["N", 0.3333, 0.6667, 0.4907], ["N", 0.3333, 0.1667, 0.4907], ["N", 0.5, 0.5, 0.4907], ["N", 0.6667, 0.8333, 0.4907], ["N", 0.5, 0.0, 0.4907], ["N", 0.6667, 0.3333, 0.4907], ["N", 0.8333, 0.6667, 0.4907], ["N", 0.8333, 0.1667, 0.4907], ["Ga", 0.0, 0.5, 0.452], ["Ga", 0.1667, 0.8333, 0.452], ["Ga", 0.0, 0.0, 0.452], ["Ga", 0.1667, 0.3333, 0.452], ["Ga", 0.3333, 0.6667, 0.452], ["Ga", 0.3333, 0.1667, 0.452], ["Ga", 0.5, 0.5, 0.452], ["Ga", 0.6667, 0.8333, 0.452], ["Ga", 0.5, 0.0, 0.452], ["Ga", 0.6667, 0.3333, 0.452], ["Ga", 0.8333, 0.6667, 0.452], ["Ga", 0.8333, 0.1667, 0.452], ["N", 0.1667, 0.6667, 0.4394], ["N", 0.3333, 1.0, 0.4394], ["N", 0.1667, 0.1667, 0.4394], ["N", 0.3333, 0.5, 0.4394], ["N", 0.5, 0.8333, 0.4394], ["N", 0.5, 0.3333, 0.4394], ["N", 0.6667, 0.6667, 0.4394], ["N", 0.8333, 1.0, 0.4394], ["N", 0.6667, 0.1667, 0.4394], ["N", 0.8333, 0.5, 0.4394], ["N", 0.0, 0.8333, 0.4394], ["N", 1.0, 0.3333, 0.4394], ["Ga", 0.1667, 0.6667, 0.4007], ["Ga", 0.3333, 1.0, 0.4007], ["Ga", 0.1667, 0.1667, 0.4007], ["Ga", 0.3333, 0.5, 0.4007], ["Ga", 0.5, 0.8333, 0.4007], ["Ga", 0.5, 0.3333, 0.4007], ["Ga", 0.6667, 0.6667, 0.4007], ["Ga", 0.8333, 1.0, 0.4007], ["Ga", 0.6667, 0.1667, 0.4007], ["Ga", 0.8333, 0.5, 0.4007], ["Ga", 0.0, 0.8333, 0.4007], ["Ga", 1.0, 0.3333, 0.4007], ["N", 0.0, 0.5, 0.388], ["N", 0.1667, 0.8333, 0.388], ["N", 0.0, 0.0, 0.388], ["N", 0.1667, 0.3333, 0.388], ["N", 0.3333, 0.6667, 0.388], ["N", 0.3333, 0.1667, 0.388], ["N", 0.5, 0.5, 0.388], ["N", 0.6667, 0.8333, 0.388], ["N", 0.5, 0.0, 0.388], ["N", 0.6667, 0.3333, 0.388], ["N", 0.8333, 0.6667, 0.388], ["N", 0.8333, 0.1667, 0.388], ["Ga", 0.0, 0.5, 0.3493], ["Ga", 0.1667, 0.8333, 0.3493], ["Ga", 0.0, 0.0, 0.3493], ["Ga", 0.1667, 0.3333, 0.3493], ["Ga", 0.3333, 0.6667, 0.3493], ["Ga", 0.3333, 0.1667, 0.3493], ["Ga", 0.5, 0.5, 0.3493], ["Ga", 0.6667, 0.8333, 0.3493], ["Ga", 0.5, 0.0, 0.3493], ["Ga", 0.6667, 0.3333, 0.3493], ["Ga", 0.8333, 0.6667, 0.3493], ["Ga", 0.8333, 0.1667, 0.3493], ["N", 0.1667, 0.6667, 0.3367], ["N", 0.3333, 1.0, 0.3367], ["N", 0.1667, 0.1667, 0.3367], ["N", 0.3333, 0.5, 0.3367], ["N", 0.5, 0.8333, 0.3367], ["N", 0.5, 0.3333, 0.3367], ["N", 0.6667, 0.6667, 0.3367], ["N", 0.8333, 1.0, 0.3367], ["N", 0.6667, 0.1667, 0.3367], ["N", 0.8333, 0.5, 0.3367], ["N", 0.0, 0.8333, 0.3367], ["N", 1.0, 0.3333, 0.3367], ["H", 0.3333, 1.0, 0.3165], ["H", 0.1667, 0.1667, 0.3165], ["H", 0.3333, 0.5, 0.3165], ["H", 0.5, 0.8333, 0.3165], ["H", 0.6667, 0.6667, 0.3165], ["H", 0.6667, 0.1667, 0.3165], ["H", 0.8333, 0.5, 0.3165], ["H", 0.0, 0.8333, 0.3165], ["H", 1.0, 0.3333, 0.3165], ["Ga", 0.0061, 0.4982, 0.9987], ["Ga", 0.1817, 0.8326, 0.0011], ["Ga", 0.0106, 0.0029, 0.0024], ["Ga", 0.1705, 0.3312, 0.9989], ["Ga", 0.3349, 0.6829, 0.0004], ["Ga", 0.3445, 0.1728, 0.9995], ["Ga", 0.5216, 0.5124, 0.9976], ["Ga", 0.6703, 0.8358, 0.001], ["Ga", 0.481, 0.9776, 0.0011], ["Ga", 0.6725, 0.3358, 0.9997], ["Ga", 0.8634, 0.6759, 0.9957], ["Ga", 0.8319, 0.1653, 0.0077], ["N", 0.1617, 0.6578, 0.0147], ["N", 0.3368, 0.0076, 0.0143], ["N", 0.1772, 0.1728, 0.013], ["N", 0.3411, 0.5081, 0.0082], ["N", 0.5071, 0.8314, 0.0153], ["N", 0.5087, 0.3416, 0.0119], ["N", 0.6875, 0.6757, 0.0109], ["N", 0.8391, 0.0016, 0.0134], ["N", 0.6585, 0.1573, 0.011], ["N", 0.8409, 0.4999, 0.0118], ["N", 0.0151, 0.8391, 0.0133], ["N", 0.0032, 0.3312, 0.0122], ["Ga", 0.1656, 0.6656, 0.0523], ["Ga", 0.3329, 0.0011, 0.0522], ["Ga", 0.1687, 0.1676, 0.0514], ["Ga", 0.3355, 0.5019, 0.05], ["Ga", 0.5008, 0.833, 0.0528], ["Ga", 0.5007, 0.3346, 0.0509], ["Ga", 0.6703, 0.6673, 0.0503], ["Ga", 0.8336, 0.9979, 0.0526], ["Ga", 0.663, 0.1656, 0.0518], ["Ga", 0.8351, 0.5014, 0.0505], ["Ga", 0.0011, 0.8325, 0.0514], ["Ga", 0.003, 0.3362, 0.052], ["N", 0.0, 0.5, 0.064], ["N", 0.1667, 0.8333, 0.064], ["N", 0.0, 0.0, 0.064], ["N", 0.1667, 0.3333, 0.064], ["N", 0.3333, 0.6667, 0.064], ["N", 0.3333, 0.1667, 0.064], ["N", 0.5, 0.5, 0.064], ["N", 0.6667, 0.8333, 0.064], ["N", 0.5, 0.0, 0.064], ["N", 0.6667, 0.3333, 0.064], ["N", 0.8333, 0.6667, 0.064], ["N", 0.8333, 0.1667, 0.064], ["Ga", 0.0, 0.5, 0.1027], ["Ga", 0.1667, 0.8333, 0.1027], ["Ga", 0.0, 0.0, 0.1027], ["Ga", 0.1667, 0.3333, 0.1027], ["Ga", 0.3333, 0.6667, 0.1027], ["Ga", 0.3333, 0.1667, 0.1027], ["Ga", 0.5, 0.5, 0.1027], ["Ga", 0.6667, 0.8333, 0.1027], ["Ga", 0.5, 0.0, 0.1027], ["Ga", 0.6667, 0.3333, 0.1027], ["Ga", 0.8333, 0.6667, 0.1027], ["Ga", 0.8333, 0.1667, 0.1027], ["N", 0.1667, 0.6667, 0.1154], ["N", 0.3333, 1.0, 0.1154], ["N", 0.1667, 0.1667, 0.1154], ["N", 0.3333, 0.5, 0.1154], ["N", 0.5, 0.8333, 0.1154], ["N", 0.5, 0.3333, 0.1154], ["N", 0.6667, 0.6667, 0.1154], ["N", 0.8333, 1.0, 0.1154], ["N", 0.6667, 0.1667, 0.1154], ["N", 0.8333, 0.5, 0.1154], ["N", 0.0, 0.8333, 0.1154], ["N", 1.0, 0.3333, 0.1154], ["Ga", 0.1667, 0.6667, 0.154], ["Ga", 0.3333, 1.0, 0.154], ["Ga", 0.1667, 0.1667, 0.154], ["Ga", 0.3333, 0.5, 0.154], ["Ga", 0.5, 0.8333, 0.154], ["Ga", 0.5, 0.3333, 0.154], ["Ga", 0.6667, 0.6667, 0.154], ["Ga", 0.8333, 1.0, 0.154], ["Ga", 0.6667, 0.1667, 0.154], ["Ga", 0.8333, 0.5, 0.154], ["Ga", 0.0, 0.8333, 0.154], ["Ga", 1.0, 0.3333, 0.154], ["N", 0.0, 0.5, 0.1667], ["N", 0.1667, 0.8333, 0.1667], ["N", 0.0, 0.0, 0.1667], ["N", 0.1667, 0.3333, 0.1667], ["N", 0.3333, 0.6667, 0.1667], ["N", 0.3333, 0.1667, 0.1667], ["N", 0.5, 0.5, 0.1667], ["N", 0.6667, 0.8333, 0.1667], ["N", 0.5, 0.0, 0.1667], ["N", 0.6667, 0.3333, 0.1667], ["N", 0.8333, 0.6667, 0.1667], ["N", 0.8333, 0.1667, 0.1667], ["Ga", 0.0, 0.5, 0.2054], ["Ga", 0.1667, 0.8333, 0.2054], ["Ga", 0.0, 0.0, 0.2054], ["Ga", 0.1667, 0.3333, 0.2054], ["Ga", 0.3333, 0.6667, 0.2054], ["Ga", 0.3333, 0.1667, 0.2054], ["Ga", 0.5, 0.5, 0.2054], ["Ga", 0.6667, 0.8333, 0.2054], ["Ga", 0.5, 0.0, 0.2054], ["Ga", 0.6667, 0.3333, 0.2054], ["Ga", 0.8333, 0.6667, 0.2054], ["Ga", 0.8333, 0.1667, 0.2054], ["N", 0.1667, 0.6667, 0.218], ["N", 0.3333, 1.0, 0.218], ["N", 0.1667, 0.1667, 0.218], ["N", 0.3333, 0.5, 0.218], ["N", 0.5, 0.8333, 0.218], ["N", 0.5, 0.3333, 0.218], ["N", 0.6667, 0.6667, 0.218], ["N", 0.8333, 1.0, 0.218], ["N", 0.6667, 0.1667, 0.218], ["N", 0.8333, 0.5, 0.218], ["N", 0.0, 0.8333, 0.218], ["N", 1.0, 0.3333, 0.218], ["H", 0.3333, 1.0, 0.2382], ["H", 0.1667, 0.1667, 0.2382], ["H", 0.3333, 0.5, 0.2382], ["H", 0.5, 0.8333, 0.2382], ["H", 0.6667, 0.6667, 0.2382], ["H", 0.6667, 0.1667, 0.2382], ["H", 0.8333, 0.5, 0.2382], ["H", 0.0, 0.8333, 0.2382], ["H", 1.0, 0.3333, 0.2382], ["N", 0.6604, 0.3421, 0.5967], ["Mg", 0.5095, 0.7007, 0.6111], ["N", 0.8134, 0.152, 0.8679], ["O", 0.5731, 0.1001, 0.9104], ["N", 0.3956, 0.1384, 0.7963], ["Mg", 0.0166, 0.905, 0.8429], ["Mg", 0.7862, 0.2314, 0.903], ["La", 0.4314, 0.5521, 0.8002], ["O", 0.4187, 0.0967, 0.6408], ["O", 0.0017, 0.0094, 0.9664], ["O", 0.5935, 0.0946, 0.6907], ["N", 0.2447, 0.7852, 0.9146], ["La", 0.908, 0.015, 0.8899], ["La", 0.2529, 0.3036, 0.8755], ["N", 0.4457, 0.7688, 0.8479], ["O", 0.0155, 0.489, 0.5953], ["O", 0.8468, 0.8017, 0.8653], ["La", 0.9887, 0.9533, 0.7256], ["O", 0.4853, 0.7429, 0.7727], ["O", 0.5242, 0.0496, 0.7502], ["O", 0.3569, 0.173, 0.9629], ["O", 0.0682, 0.5266, 0.8514], ["La", 0.1878, 0.4415, 0.6185], ["O", 0.7904, 0.4338, 0.6766], ["Mg", 0.5666, 0.059, 0.6544], ["O", 0.7711, 0.4271, 0.8488], ["N", 0.4804, 0.2599, 0.7138], ["O", 0.5586, 0.542, 0.9608], ["Mg", 0.9022, 0.4731, 0.7604], ["O", 0.1719, 0.4624, 0.7194], ["La", 0.3958, 0.6933, 0.677], ["La", 0.5701, 0.0207, 0.8616], ["La", 0.3468, 0.0015, 0.7137], ["N", 0.1662, 0.0247, 0.6899], ["La", 0.6703, 0.0121, 0.723], ["O", 0.4948, 0.5702, 0.7025], ["N", 0.0581, 0.9519, 0.8032], ["La", 0.948, 0.1376, 0.6596], ["Mg", 0.2994, 0.148, 0.6617], ["O", 0.0425, 0.6393, 0.7408], ["La", 0.2965, 0.8386, 0.6182], ["O", 0.992, 0.9807, 0.6342], ["La", 0.027, 0.8263, 0.665], ["Mg", 0.035, 0.342, 0.9385], ["La", 0.4813, 0.9501, 0.7912], ["O", 0.4922, 0.5375, 0.5893], ["La", 0.5441, 0.2786, 0.93], ["O", 0.2525, 0.2621, 0.639], ["O", 0.6559, 0.8709, 0.9653], ["Mg", 0.6716, 0.2884, 0.7016], ["La", 0.2711, 0.6438, 0.8839], ["O", 0.1056, 0.0172, 0.9177], ["La", 0.3373, 0.3537, 0.7213], ["O", 0.1079, 0.0828, 0.8637], ["La", 0.9929, 0.2602, 0.7467], ["Mg", 0.1808, 0.1441, 0.9479], ["O", 0.816, 0.8588, 0.9251], ["La", 0.4941, 0.4023, 0.6199], ["Mg", 0.236, 0.9573, 0.8164], ["O", 0.3527, 0.202, 0.5911], ["O", 0.1819, 0.9563, 0.7469], ["O", 0.4514, 0.8082, 0.7161], ["La", 0.5982, 0.6783, 0.8586], ["Mg", 0.2109, 0.0953, 0.7763], ["O", 0.4971, 0.862, 0.6411], ["O", 0.642, 0.1384, 0.8217], ["La", 0.5639, 0.2781, 0.7598], ["La", 0.6732, 0.5728, 0.6758], ["N", 0.6916, 0.8505, 0.5945], ["La", 0.8597, 0.7962, 0.6058], ["O", 0.1572, 0.3043, 0.9621], ["O", 0.4354, 0.1441, 0.8631], ["N", 0.8436, 0.7558, 0.7618], ["O", 0.8015, 0.3196, 0.7329], ["Mg", 0.7226, 0.5834, 0.7852], ["La", 0.4771, 0.8875, 0.9348], ["N", 0.8396, 0.7738, 0.694], ["O", 0.4215, 0.4376, 0.8465], ["Mg", 0.8645, 0.4947, 0.9476], ["Mg", 0.9763, 0.8608, 0.9412], ["La", 0.6206, 0.6951, 0.7399], ["O", 0.1647, 0.2049, 0.7519], ["N", 0.9527, 0.6955, 0.9617], ["N", 0.6521, 0.6621, 0.8141], ["O", 0.3264, 0.6645, 0.5953], ["Mg", 0.1868, 0.698, 0.8291], ["La", 0.2451, 0.9756, 0.8886], ["Mg", 0.0597, 0.7982, 0.771], ["O", 0.475, 0.5827, 0.6434], ["O", 0.7956, 0.6158, 0.6352], ["N", 0.4812, 0.6927, 0.9136], ["O", 0.1691, 0.4151, 0.907], ["La", 0.0223, 0.5135, 0.6934], ["O", 0.8202, 0.0238, 0.7585], ["La", 0.9218, 0.6036, 0.8734], ["O", 0.7568, 0.4288, 0.7869], ["Mg", 0.8394, 0.0078, 0.9508], ["Mg", 0.4908, 0.1516, 0.6036], ["N", 0.3293, 0.8241, 0.9752], ["Mg", 0.6445, 0.7222, 0.9398], ["La", 0.5354, 0.2965, 0.8295], ["O", 0.876, 0.1642, 0.9288], ["O", 0.8161, 0.4239, 0.9112], ["N", 0.179, 0.7077, 0.667], ["La", 0.8317, 0.8963, 0.7948], ["O", 0.6967, 0.3441, 0.9639], ["N", 0.2363, 0.7904, 0.793], ["La", 0.8378, 0.4044, 0.6277], ["O", 0.1167, 0.262, 0.5902], ["O", 0.7518, 0.1409, 0.6365], ["La", 0.2372, 0.6452, 0.7554], ["O", 0.3667, 0.3143, 0.9137], ["Mg", 0.6483, 0.9883, 0.6108], ["La", 0.353, 0.4832, 0.9387], ["Mg", 0.1448, 0.7075, 0.9499], ["N", 0.4812, 0.98, 0.5921], ["O", 0.9123, 0.1176, 0.7041], ["N", 0.1382, 0.8198, 0.8534], ["N", 0.5129, 0.482, 0.7621], ["O", 0.0309, 0.3759, 0.6535], ["N", 0.0937, 0.9254, 0.5853], ["La", 0.8779, 0.3178, 0.8307], ["O", 0.0459, 0.4334, 0.7776], ["Mg", 0.1619, 0.1205, 0.6074], ["O", 0.0382, 0.4939, 0.9611]]}, "structure_after_r2scan": {"lattice_angstrom": [[9.567, 5.524, 0.0], [-9.567, 5.524, 0.0], [0.0, 0.0, 50.579]], "sites_fractional": [["Ga", 0.9991, 0.5031, 0.5594], ["Ga", 0.1525, 0.8483, 0.556], ["Ga", 0.0095, 0.9907, 0.5554], ["Ga", 0.1567, 0.3219, 0.556], ["Ga", 0.3255, 0.6647, 0.5561], ["Ga", 0.3326, 0.172, 0.555], ["Ga", 0.4939, 0.5007, 0.5537], ["Ga", 0.6624, 0.837, 0.5574], ["Ga", 0.4873, 0.9912, 0.5563], ["Ga", 0.6608, 0.3327, 0.5591], ["Ga", 0.8277, 0.6608, 0.5452], ["Ga", 0.8312, 0.1661, 0.5492], ["N", 0.1605, 0.6745, 0.5449], ["N", 0.3274, 0.0028, 0.5418], ["N", 0.1634, 0.1631, 0.5414], ["N", 0.3211, 0.4951, 0.5427], ["N", 0.4948, 0.8282, 0.5423], ["N", 0.5002, 0.3372, 0.5419], ["N", 0.6634, 0.6698, 0.5417], ["N", 0.8384, 0.9997, 0.5436], ["N", 0.6611, 0.1631, 0.543], ["N", 0.8309, 0.4939, 0.5431], ["N", 0.9896, 0.827, 0.5374], ["N", 0.9974, 0.3373, 0.5429], ["Ga", 0.1658, 0.6686, 0.5052], ["Ga", 0.3326, 0.0006, 0.5039], ["Ga", 0.167, 0.1665, 0.5035], ["Ga", 0.3309, 0.4994, 0.5041], ["Ga", 0.4989, 0.8327, 0.5041], ["Ga", 0.5, 0.3333, 0.5039], ["Ga", 0.6639, 0.6675, 0.5027], ["Ga", 0.8344, 0.9981, 0.5038], ["Ga", 0.6636, 0.1659, 0.5039], ["Ga", 0.8333, 0.4954, 0.5035], ["Ga", 0.0014, 0.8346, 0.5007], ["Ga", 0.0018, 0.3358, 0.5037], ["N", 0.0, 0.5, 0.4907], ["N", 0.1667, 0.8333, 0.4907], ["N", 0.0, 0.0, 0.4907], ["N", 0.1667, 0.3333, 0.4907], ["N", 0.3333, 0.6667, 0.4907], ["N", 0.3333, 0.1667, 0.4907], ["N", 0.5, 0.5, 0.4907], ["N", 0.6667, 0.8333, 0.4907], ["N", 0.5, 0.0, 0.4907], ["N", 0.6667, 0.3333, 0.4907], ["N", 0.8333, 0.6667, 0.4907], ["N", 0.8333, 0.1667, 0.4907], ["Ga", 0.0, 0.5, 0.452], ["Ga", 0.1667, 0.8333, 0.452], ["Ga", 0.0, 0.0, 0.452], ["Ga", 0.1667, 0.3333, 0.452], ["Ga", 0.3333, 0.6667, 0.452], ["Ga", 0.3333, 0.1667, 0.452], ["Ga", 0.5, 0.5, 0.452], ["Ga", 0.6667, 0.8333, 0.452], ["Ga", 0.5, 0.0, 0.452], ["Ga", 0.6667, 0.3333, 0.452], ["Ga", 0.8333, 0.6667, 0.452], ["Ga", 0.8333, 0.1667, 0.452], ["N", 0.1667, 0.6667, 0.4394], ["N", 0.3333, 1.0, 0.4394], ["N", 0.1667, 0.1667, 0.4394], ["N", 0.3333, 0.5, 0.4394], ["N", 0.5, 0.8333, 0.4394], ["N", 0.5, 0.3333, 0.4394], ["N", 0.6667, 0.6667, 0.4394], ["N", 0.8333, 1.0, 0.4394], ["N", 0.6667, 0.1667, 0.4394], ["N", 0.8333, 0.5, 0.4394], ["N", 0.0, 0.8333, 0.4394], ["N", 1.0, 0.3333, 0.4394], ["Ga", 0.1667, 0.6667, 0.4007], ["Ga", 0.3333, 1.0, 0.4007], ["Ga", 0.1667, 0.1667, 0.4007], ["Ga", 0.3333, 0.5, 0.4007], ["Ga", 0.5, 0.8333, 0.4007], ["Ga", 0.5, 0.3333, 0.4007], ["Ga", 0.6667, 0.6667, 0.4007], ["Ga", 0.8333, 1.0, 0.4007], ["Ga", 0.6667, 0.1667, 0.4007], ["Ga", 0.8333, 0.5, 0.4007], ["Ga", 0.0, 0.8333, 0.4007], ["Ga", 1.0, 0.3333, 0.4007], ["N", 0.0, 0.5, 0.388], ["N", 0.1667, 0.8333, 0.388], ["N", 0.0, 0.0, 0.388], ["N", 0.1667, 0.3333, 0.388], ["N", 0.3333, 0.6667, 0.388], ["N", 0.3333, 0.1667, 0.388], ["N", 0.5, 0.5, 0.388], ["N", 0.6667, 0.8333, 0.388], ["N", 0.5, 0.0, 0.388], ["N", 0.6667, 0.3333, 0.388], ["N", 0.8333, 0.6667, 0.388], ["N", 0.8333, 0.1667, 0.388], ["Ga", 0.0, 0.5, 0.3493], ["Ga", 0.1667, 0.8333, 0.3493], ["Ga", 0.0, 0.0, 0.3493], ["Ga", 0.1667, 0.3333, 0.3493], ["Ga", 0.3333, 0.6667, 0.3493], ["Ga", 0.3333, 0.1667, 0.3493], ["Ga", 0.5, 0.5, 0.3493], ["Ga", 0.6667, 0.8333, 0.3493], ["Ga", 0.5, 0.0, 0.3493], ["Ga", 0.6667, 0.3333, 0.3493], ["Ga", 0.8333, 0.6667, 0.3493], ["Ga", 0.8333, 0.1667, 0.3493], ["N", 0.1667, 0.6667, 0.3367], ["N", 0.3333, 1.0, 0.3367], ["N", 0.1667, 0.1667, 0.3367], ["N", 0.3333, 0.5, 0.3367], ["N", 0.5, 0.8333, 0.3367], ["N", 0.5, 0.3333, 0.3367], ["N", 0.6667, 0.6667, 0.3367], ["N", 0.8333, 1.0, 0.3367], ["N", 0.6667, 0.1667, 0.3367], ["N", 0.8333, 0.5, 0.3367], ["N", 0.0, 0.8333, 0.3367], ["N", 1.0, 0.3333, 0.3367], ["H", 0.3333, 1.0, 0.3165], ["H", 0.1667, 0.1667, 0.3165], ["H", 0.3333, 0.5, 0.3165], ["H", 0.5, 0.8333, 0.3165], ["H", 0.6667, 0.6667, 0.3165], ["H", 0.6667, 0.1667, 0.3165], ["H", 0.8333, 0.5, 0.3165], ["H", 0.0, 0.8333, 0.3165], ["H", 1.0, 0.3333, 0.3165], ["Ga", 0.0037, 0.4974, 0.9984], ["Ga", 0.1797, 0.8315, 0.0004], ["Ga", 0.0099, 0.0033, 0.0016], ["Ga", 0.168, 0.3298, 0.999], ["Ga", 0.3332, 0.6831, 0.0006], ["Ga", 0.3418, 0.1694, 0.9994], ["Ga", 0.5188, 0.5111, 0.9971], ["Ga", 0.6675, 0.8342, 0.0006], ["Ga", 0.4793, 0.9764, 0.0004], ["Ga", 0.67, 0.3354, 0.9993], ["Ga", 0.8616, 0.6758, 0.9954], ["Ga", 0.8304, 0.1646, 0.007], ["N", 0.1595, 0.6572, 0.0147], ["N", 0.3351, 0.0046, 0.0144], ["N", 0.1758, 0.1719, 0.0131], ["N", 0.3394, 0.5077, 0.0086], ["N", 0.5058, 0.8313, 0.0154], ["N", 0.5061, 0.3405, 0.0119], ["N", 0.685, 0.6744, 0.0108], ["N", 0.8374, 0.0007, 0.0132], ["N", 0.6575, 0.1575, 0.011], ["N", 0.839, 0.4995, 0.0118], ["N", 0.0138, 0.8394, 0.013], ["N", 0.0012, 0.331, 0.0124], ["Ga", 0.1652, 0.6656, 0.0521], ["Ga", 0.3326, 0.0006, 0.052], ["Ga", 0.1686, 0.1674, 0.0513], ["Ga", 0.3354, 0.502, 0.0497], ["Ga", 0.5007, 0.8332, 0.0526], ["Ga", 0.5004, 0.3346, 0.0505], ["Ga", 0.6702, 0.6672, 0.0499], ["Ga", 0.8336, 0.998, 0.0521], ["Ga", 0.6625, 0.1654, 0.0513], ["Ga", 0.8349, 0.5015, 0.0503], ["Ga", 0.0012, 0.8327, 0.051], ["Ga", 0.0025, 0.336, 0.0517], ["N", 0.0, 0.5, 0.064], ["N", 0.1667, 0.8333, 0.064], ["N", 0.0, 0.0, 0.064], ["N", 0.1667, 0.3333, 0.064], ["N", 0.3333, 0.6667, 0.064], ["N", 0.3333, 0.1667, 0.064], ["N", 0.5, 0.5, 0.064], ["N", 0.6667, 0.8333, 0.064], ["N", 0.5, 0.0, 0.064], ["N", 0.6667, 0.3333, 0.064], ["N", 0.8333, 0.6667, 0.064], ["N", 0.8333, 0.1667, 0.064], ["Ga", 0.0, 0.5, 0.1027], ["Ga", 0.1667, 0.8333, 0.1027], ["Ga", 0.0, 0.0, 0.1027], ["Ga", 0.1667, 0.3333, 0.1027], ["Ga", 0.3333, 0.6667, 0.1027], ["Ga", 0.3333, 0.1667, 0.1027], ["Ga", 0.5, 0.5, 0.1027], ["Ga", 0.6667, 0.8333, 0.1027], ["Ga", 0.5, 0.0, 0.1027], ["Ga", 0.6667, 0.3333, 0.1027], ["Ga", 0.8333, 0.6667, 0.1027], ["Ga", 0.8333, 0.1667, 0.1027], ["N", 0.1667, 0.6667, 0.1154], ["N", 0.3333, 1.0, 0.1154], ["N", 0.1667, 0.1667, 0.1154], ["N", 0.3333, 0.5, 0.1154], ["N", 0.5, 0.8333, 0.1154], ["N", 0.5, 0.3333, 0.1154], ["N", 0.6667, 0.6667, 0.1154], ["N", 0.8333, 1.0, 0.1154], ["N", 0.6667, 0.1667, 0.1154], ["N", 0.8333, 0.5, 0.1154], ["N", 0.0, 0.8333, 0.1154], ["N", 1.0, 0.3333, 0.1154], ["Ga", 0.1667, 0.6667, 0.154], ["Ga", 0.3333, 1.0, 0.154], ["Ga", 0.1667, 0.1667, 0.154], ["Ga", 0.3333, 0.5, 0.154], ["Ga", 0.5, 0.8333, 0.154], ["Ga", 0.5, 0.3333, 0.154], ["Ga", 0.6667, 0.6667, 0.154], ["Ga", 0.8333, 1.0, 0.154], ["Ga", 0.6667, 0.1667, 0.154], ["Ga", 0.8333, 0.5, 0.154], ["Ga", 0.0, 0.8333, 0.154], ["Ga", 1.0, 0.3333, 0.154], ["N", 0.0, 0.5, 0.1667], ["N", 0.1667, 0.8333, 0.1667], ["N", 0.0, 0.0, 0.1667], ["N", 0.1667, 0.3333, 0.1667], ["N", 0.3333, 0.6667, 0.1667], ["N", 0.3333, 0.1667, 0.1667], ["N", 0.5, 0.5, 0.1667], ["N", 0.6667, 0.8333, 0.1667], ["N", 0.5, 0.0, 0.1667], ["N", 0.6667, 0.3333, 0.1667], ["N", 0.8333, 0.6667, 0.1667], ["N", 0.8333, 0.1667, 0.1667], ["Ga", 0.0, 0.5, 0.2054], ["Ga", 0.1667, 0.8333, 0.2054], ["Ga", 0.0, 0.0, 0.2054], ["Ga", 0.1667, 0.3333, 0.2054], ["Ga", 0.3333, 0.6667, 0.2054], ["Ga", 0.3333, 0.1667, 0.2054], ["Ga", 0.5, 0.5, 0.2054], ["Ga", 0.6667, 0.8333, 0.2054], ["Ga", 0.5, 0.0, 0.2054], ["Ga", 0.6667, 0.3333, 0.2054], ["Ga", 0.8333, 0.6667, 0.2054], ["Ga", 0.8333, 0.1667, 0.2054], ["N", 0.1667, 0.6667, 0.218], ["N", 0.3333, 1.0, 0.218], ["N", 0.1667, 0.1667, 0.218], ["N", 0.3333, 0.5, 0.218], ["N", 0.5, 0.8333, 0.218], ["N", 0.5, 0.3333, 0.218], ["N", 0.6667, 0.6667, 0.218], ["N", 0.8333, 1.0, 0.218], ["N", 0.6667, 0.1667, 0.218], ["N", 0.8333, 0.5, 0.218], ["N", 0.0, 0.8333, 0.218], ["N", 1.0, 0.3333, 0.218], ["H", 0.3333, 1.0, 0.2382], ["H", 0.1667, 0.1667, 0.2382], ["H", 0.3333, 0.5, 0.2382], ["H", 0.5, 0.8333, 0.2382], ["H", 0.6667, 0.6667, 0.2382], ["H", 0.6667, 0.1667, 0.2382], ["H", 0.8333, 0.5, 0.2382], ["H", 0.0, 0.8333, 0.2382], ["H", 1.0, 0.3333, 0.2382], ["N", 0.6499, 0.3309, 0.5956], ["Mg", 0.4892, 0.6839, 0.6082], ["N", 0.7846, 0.1358, 0.8686], ["O", 0.556, 0.1003, 0.9105], ["N", 0.3686, 0.1468, 0.7967], ["Mg", 0.0007, 0.9094, 0.8423], ["Mg", 0.772, 0.229, 0.9036], ["La", 0.4049, 0.5698, 0.8028], ["O", 0.445, 0.1598, 0.6426], ["O", 0.0018, 0.0132, 0.9659], ["O", 0.564, 0.0843, 0.6917], ["N", 0.2394, 0.78, 0.914], ["La", 0.8955, 0.0156, 0.8893], ["La", 0.2581, 0.2928, 0.8778], ["N", 0.4185, 0.7678, 0.8472], ["O", 0.0032, 0.5, 0.596], ["O", 0.831, 0.802, 0.8643], ["La", 0.9633, 0.94, 0.7231], ["O", 0.4685, 0.7606, 0.7736], ["O", 0.4903, 0.061, 0.7508], ["O", 0.3508, 0.158, 0.9635], ["O", 0.0541, 0.5311, 0.85], ["La", 0.1765, 0.4351, 0.6235], ["O", 0.7716, 0.4255, 0.6765], ["Mg", 0.5502, 0.0702, 0.6547], ["O", 0.7583, 0.4434, 0.8458], ["N", 0.4487, 0.273, 0.7068], ["O", 0.5502, 0.541, 0.9607], ["Mg", 0.8602, 0.4556, 0.7614], ["O", 0.1386, 0.458, 0.7215], ["La", 0.3806, 0.7115, 0.6764], ["La", 0.5531, 0.029, 0.8622], ["La", 0.3173, 0.9931, 0.715], ["N", 0.1505, 0.0174, 0.6883], ["La", 0.643, 0.0214, 0.7267], ["O", 0.4839, 0.5942, 0.7014], ["N", 0.0295, 0.9462, 0.8025], ["La", 0.9175, 0.1272, 0.6615], ["Mg", 0.3153, 0.18, 0.6683], ["O", 0.0065, 0.6277, 0.7445], ["La", 0.264, 0.8076, 0.6157], ["O", 0.9659, 0.986, 0.6328], ["La", 0.033, 0.8411, 0.6611], ["Mg", 0.0247, 0.3361, 0.9388], ["La", 0.4672, 0.9627, 0.792], ["O", 0.4986, 0.5347, 0.5888], ["La", 0.5329, 0.2825, 0.9299], ["O", 0.2351, 0.2584, 0.6412], ["O", 0.6499, 0.867, 0.9652], ["Mg", 0.6406, 0.282, 0.7008], ["La", 0.2523, 0.6293, 0.8829], ["O", 0.105, 0.0185, 0.9171], ["La", 0.3128, 0.3724, 0.721], ["O", 0.0886, 0.0838, 0.8632], ["La", 0.9673, 0.2554, 0.7492], ["Mg", 0.1881, 0.1553, 0.9463], ["O", 0.8133, 0.8564, 0.9252], ["La", 0.481, 0.3958, 0.6215], ["Mg", 0.2104, 0.9543, 0.8144], ["O", 0.3363, 0.195, 0.5912], ["O", 0.1508, 0.9486, 0.7473], ["O", 0.3837, 0.8048, 0.7187], ["La", 0.582, 0.685, 0.8599], ["Mg", 0.1777, 0.0916, 0.776], ["O", 0.4766, 0.8731, 0.6419], ["O", 0.6145, 0.1513, 0.8238], ["La", 0.5164, 0.2815, 0.7593], ["La", 0.6627, 0.5693, 0.6784], ["N", 0.6736, 0.8472, 0.5944], ["La", 0.8338, 0.7888, 0.608], ["O", 0.1494, 0.3035, 0.9629], ["O", 0.414, 0.1923, 0.8694], ["N", 0.8103, 0.7582, 0.7609], ["O", 0.7679, 0.3074, 0.7324], ["Mg", 0.6889, 0.5856, 0.7842], ["La", 0.4686, 0.8857, 0.9331], ["N", 0.852, 0.7679, 0.6896], ["O", 0.3982, 0.4538, 0.8483], ["Mg", 0.858, 0.4946, 0.9469], ["Mg", 0.9769, 0.8646, 0.9409], ["La", 0.5871, 0.7034, 0.7414], ["O", 0.1441, 0.2056, 0.7507], ["N", 0.9506, 0.6966, 0.9616], ["N", 0.623, 0.6597, 0.8144], ["O", 0.3114, 0.6508, 0.5931], ["Mg", 0.189, 0.7106, 0.83], ["La", 0.2348, 0.9717, 0.888], ["Mg", 0.0235, 0.7913, 0.7713], ["O", 0.4149, 0.5699, 0.6405], ["O", 0.7314, 0.5848, 0.6338], ["N", 0.4783, 0.6923, 0.9124], ["O", 0.1578, 0.4119, 0.908], ["La", 0.9987, 0.5115, 0.6934], ["O", 0.777, 0.0395, 0.7644], ["La", 0.9098, 0.6082, 0.8714], ["O", 0.7069, 0.4215, 0.7856], ["Mg", 0.8339, 0.0039, 0.9505], ["Mg", 0.4752, 0.1474, 0.6041], ["N", 0.3265, 0.8202, 0.9748], ["Mg", 0.6396, 0.7191, 0.9389], ["La", 0.519, 0.3112, 0.8295], ["O", 0.8618, 0.1616, 0.9297], ["O", 0.8032, 0.4239, 0.9107], ["N", 0.1615, 0.6956, 0.662], ["La", 0.8036, 0.8957, 0.7955], ["O", 0.692, 0.344, 0.9637], ["N", 0.222, 0.7948, 0.7929], ["La", 0.8174, 0.3958, 0.6278], ["O", 0.1135, 0.2672, 0.5909], ["O", 0.7339, 0.1376, 0.6366], ["La", 0.2187, 0.6612, 0.7547], ["O", 0.3455, 0.3129, 0.9208], ["Mg", 0.6226, 0.979, 0.6121], ["La", 0.3393, 0.4972, 0.9403], ["Mg", 0.14, 0.7055, 0.9494], ["N", 0.4569, 0.9705, 0.5923], ["O", 0.8726, 0.0932, 0.7063], ["N", 0.1278, 0.8292, 0.8522], ["N", 0.4749, 0.4913, 0.761], ["O", 0.0067, 0.3644, 0.6567], ["N", 0.0762, 0.9121, 0.5861], ["La", 0.862, 0.3278, 0.8272], ["O", 0.9736, 0.3955, 0.7837], ["Mg", 0.1478, 0.1204, 0.6094], ["O", 0.0329, 0.493, 0.961]]}, "definitions": "The barrier for holes is the channel's valence edge less the insulator's, and that for electrons is the insulator's conduction edge less the channel's. By our own rule, the glass's valence edge passes over one filled level for every 20 anions, which in oxides usually puts it 0.2 to 0.7 eV under the highest, and with nitrogen can put it further. Its conduction edge passes over up to as many empty levels that are spread over fewer than ten atoms.", "run_times": ["r²SCAN and HSE06 on the channel's crystal (4 atoms): 11 s on 16 vCPUs (Intel Xeon).", "melt, quench and vibrations of the glass with PET-MAD, 6 runs (100 atoms): 1,719 to 1,904 s each on 4 vCPUs (AMD EPYC).", "r²SCAN relaxation of the glass in the DFT code, 6 runs (100 atoms): 181 to 784 s each on 16 vCPUs (AMD EPYC, Intel Xeon).", "levels of the glass in the DFT code, once with HSE06 and twice with dielectric-dependent PBE0, 6 runs (100 atoms): 412 to 674 s each on 16 vCPUs (AMD EPYC, Intel Xeon).", "melt and quench of the insulator on the channel with PET-MAD, 10 runs (293 atoms): 895 to 1,845 s each on 16 vCPUs (AMD EPYC, Intel Xeon).", "r²SCAN relaxation of the stack in the DFT code, 10 runs (383 atoms): 543 to 1,106 s each on 16 vCPUs (AMD EPYC, Intel Xeon)."]}